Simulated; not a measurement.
{"material": "amorphous In₇₅Si₁₃Sn₁₂ oxide", "family": "amorphous oxide semiconductors", "design": {"base": "In", "second": "Sn", "second_percent": 12, "third": "Si", "third_percent": 13, "fourth": null, "fourth_percent": 0}, "nominal_atomic_percent": {"In": 28.57, "O": 61.9, "Si": 4.95, "Sn": 4.57}, "method": "One cell of this glass, which learned potentials quenched from the melt and DFT then relaxed. One cell's values scatter about the glass's. Springs kept the hot anions from pairing. So fast a quench leaves more disorder than a real glass has, and the composition may really crystallise or unmix. VASP then calculated the cells in r²SCAN+rVV10 at one k-point, without spin. A cell counts as relaxed if no force is over 0.15 eV/Å. A learned potential proposes how the ions follow a strain or a field, and directions in which it slides are pinned. That can leave one cell's modulus a fifth too high. The moduli are Voigt's averages, an upper bound. Neighbours are counted within 1.32 times the cation's usual distance to its three nearest anions, and their means are over the cations. The mean bond length averages each kind of bond's median. The formation energy is from the elements' crystals and molecules, whose runs had their own cutoff and k-meshes, with no correction. The electrons' responses are plain r²SCAN's. ε∞ is from our DFT code, by perturbation theory on a 3×3×3 mesh, with the cells as VASP had relaxed them. The ions' part of κ is VASP's, with Born charges from a finite field at one k-point. The spectrum is VASP's, of independent electrons on a 3×3×3 mesh, with the empty bands raised by HSE06's shift. Tauc's line is fitted where α is 30,000 to 200,000 per cm, and no gap is given where it ends well below the cells' lowest transitions. The index is at 633 nm, from our DFT code's ε∞, with that spectrum's dispersion.", "check_against_measurements": {"summary": "Against measurements on dense films and bulk glasses of oxides and oxynitrides, this method's mean error, and its root-mean-square error in a change, were: density 1% low and 5% (45 cases); Young's modulus 18% low and 21% (29 cases); index 1% high and 3% (34 cases); dielectric constant κ 3% low and 37% (76 cases); Tauc gap 13% low and 23% (31 cases, and 1 with no value). Over amorphous materials of all sorts, they were 1% high and 2% for 50 bond lengths, and 1% high and 13% for 53 coordination numbers. No formation energy or thermal conductivity was compared. Those cases had ε∞ from VASP's finite field at one k-point, so the index and κ with our DFT code's ε∞ haven't been compared with measurements.", "properties": {"density": {"bar": "met", "least_change_taken_as_resolved": "12%"}, "Young's modulus": {"bar": "missed, with an error in a change of 21% (23% among films), against a bar of 11% and 64% for predicting no change", "least_change_taken_as_resolved": "26%"}, "refractive index": {"bar": "missed, with an error in a change of 4.1% among films, against a bar of 3.5% and 19% for predicting no change", "least_change_taken_as_resolved": "7%"}, "dielectric constant κ": {"bar": "missed, with an error in a change of 37% (45% among films), against a bar of 15% and 90% for predicting no change", "least_change_taken_as_resolved": "57%"}, "mean bond length": {"bar": "missed, with an error in a change of 2.7% among films, against a bar of 2% and 22% for predicting no change", "least_change_taken_as_resolved": "4%"}, "mean coordination number": {"bar": "missed, with an error in a change of 13% (15% among films), against a bar of 10% and 69% for predicting no change", "least_change_taken_as_resolved": "17%"}}}, "atoms_in_the_cell": {"In": 28, "O": 62, "Si": 5, "Sn": 5}, "density_g_per_cm3": 6.049, "youngs_modulus_gpa": 82.069, "mean_coordination": 5.342, "mean_bond_length_angstrom": 2.085, "formation_energy_ev_per_atom": -1.93, "static_dielectric_constant": 13.062, "refractive_index": 2.046, "bulk_modulus_gpa": 96.903, "shear_modulus_gpa": 30.198, "electronic_dielectric_constant": 3.982, "hse06_gap_between_levels_at_gamma_ev": 2.54, "failures": [], "structure_from_the_learned_potential": {"cubic_cell_side_angstrom": 11.091, "positions_angstrom": {"In": [[0.715, 7.254, 7.579], [10.347, 8.302, 10.54], [8.467, 1.335, 2.347], [4.032, 7.4, 9.29], [6.847, 7.182, 7.028], [0.807, 4.916, 9.705], [7.994, 4.406, 3.274], [7.425, 10.968, 10.237], [0.484, 2.989, 1.567], [5.719, 4.621, 0.09], [3.389, 9.742, 7.074], [9.497, 4.346, 7.207], [0.568, 6.071, 2.515], [8.131, 9.911, 4.535], [3.422, 3.698, 2.45], [2.002, 1.505, 8.437], [6.194, 2.786, 8.429], [4.986, 5.033, 5.346], [8.04, 1.868, 5.648], [3.947, 1.836, 5.482], [2.741, 9.816, 0.04], [1.079, 4.39, 5.401], [9.697, 7.249, 5.169], [9.854, 10.395, 7.613], [0.006, 1.502, 5.21], [5.808, 9.992, 1.8], [11.085, 9.807, 2.444], [2.602, 7.373, 4.955]], "O": [[8.916, 1.314, 9.99], [0.318, 5.245, 7.225], [6.382, 0.581, 8.553], [7.402, 2.571, 3.737], [5.118, 6.173, 7.63], [7.461, 5.217, 1.366], [9.378, 3.135, 1.599], [3.459, 9.351, 9.215], [9.84, 4.417, 9.321], [0.062, 2.367, 10.704], [3.567, 0.611, 3.861], [0.636, 9.824, 0.101], [6.4, 9.251, 10.902], [6.578, 5.679, 4.132], [2.338, 1.999, 1.652], [10.4, 8.571, 6.822], [7.169, 3.37, 10.29], [0.491, 0.12, 8.716], [4.776, 3.395, 6.836], [9.839, 1.199, 6.793], [9.113, 0.63, 4.215], [2.797, 1.008, 10.355], [8.626, 6.098, 6.577], [6.048, 1.021, 6.018], [10.158, 0.337, 1.447], [8.388, 7.39, 10.834], [2.926, 5.252, 6.019], [10.133, 3.477, 5.239], [4.593, 2.717, 0.863], [4.664, 7.161, 5.036], [1.361, 4.113, 3.196], [5.796, 6.726, 10.39], [9.493, 5.893, 3.237], [2.138, 9.789, 2.365], [6.147, 9.836, 3.834], [4.198, 5.448, 1.417], [7.72, 3.269, 7.132], [2.517, 6.855, 2.794], [4.425, 3.44, 4.152], [0.584, 4.927, 0.716], [7.259, 8.252, 8.686], [9.882, 8.948, 3.912], [7.568, 8.011, 5.249], [7.126, 0.386, 1.154], [2.639, 5.932, 9.115], [3.389, 0.678, 7.194], [0.237, 6.962, 9.513], [1.991, 3.497, 8.63], [2.558, 7.865, 7.041], [3.137, 7.712, 0.288], [7.893, 10.458, 6.664], [7.479, 8.237, 2.404], [4.836, 7.997, 2.218], [2.644, 9.498, 4.967], [4.193, 11.08, 1.002], [5.45, 9.565, 6.956], [0.873, 0.143, 3.94], [1.767, 2.426, 5.853], [10.503, 7.688, 1.483], [0.621, 6.533, 4.703], [9.357, 9.96, 9.714], [4.758, 3.911, 9.435]], "Si": [[2.414, 10.61, 3.78], [3.67, 7.009, 1.642], [6.349, 10.885, 7.065], [6.939, 7.868, 10.198], [3.552, 1.48, 0.631]], "Sn": [[3.564, 4.622, 7.951], [9.105, 3.188, 10.641], [10.688, 0.388, 10.53], [8.609, 6.858, 1.669], [6.115, 7.706, 3.822]]}}, "structure_relaxed_by_dft": {"cubic_cell_side_angstrom": 11.07, "positions_angstrom": {"In": [[0.723, 7.203, 7.579], [10.328, 8.284, 10.518], [8.45, 1.334, 2.345], [4.036, 7.374, 9.276], [6.828, 7.201, 7.015], [0.795, 4.884, 9.71], [7.996, 4.383, 3.291], [7.409, 10.931, 10.203], [0.459, 2.946, 1.585], [5.702, 4.604, 0.106], [3.398, 9.717, 7.065], [9.454, 4.347, 7.206], [0.561, 6.046, 2.522], [8.117, 9.898, 4.513], [3.399, 3.678, 2.449], [1.995, 1.506, 8.369], [6.162, 2.78, 8.418], [4.967, 5.037, 5.346], [8.038, 1.873, 5.642], [3.959, 1.833, 5.469], [2.732, 9.799, 0.028], [1.071, 4.369, 5.397], [9.687, 7.245, 5.168], [9.84, 10.371, 7.596], [11.069, 1.496, 5.196], [5.789, 9.984, 1.795], [0.003, 9.797, 2.435], [2.587, 7.38, 4.942]], "O": [[8.897, 1.312, 9.968], [0.302, 5.202, 7.207], [6.365, 0.577, 8.529], [7.369, 2.55, 3.731], [5.103, 6.168, 7.598], [7.442, 5.199, 1.379], [9.349, 3.142, 1.609], [3.492, 9.339, 9.198], [9.798, 4.425, 9.317], [0.066, 2.383, 10.669], [3.577, 0.647, 3.822], [0.63, 9.807, 0.097], [6.379, 9.223, 10.897], [6.575, 5.663, 4.135], [2.321, 1.989, 1.633], [10.42, 8.559, 6.8], [7.137, 3.349, 10.278], [0.501, 0.107, 8.685], [4.758, 3.384, 6.827], [9.826, 1.209, 6.799], [9.121, 0.63, 4.202], [2.769, 1.009, 10.312], [8.616, 6.118, 6.601], [6.05, 1.011, 5.987], [10.182, 0.387, 1.453], [8.377, 7.367, 10.817], [2.906, 5.249, 6.011], [10.076, 3.462, 5.203], [4.582, 2.716, 0.858], [4.644, 7.155, 5.011], [1.348, 4.076, 3.211], [5.79, 6.694, 10.372], [9.48, 5.878, 3.247], [2.151, 9.778, 2.344], [6.125, 9.821, 3.827], [4.172, 5.427, 1.42], [7.696, 3.261, 7.134], [2.504, 6.845, 2.793], [4.398, 3.451, 4.152], [0.593, 4.896, 0.739], [7.254, 8.257, 8.68], [9.879, 8.942, 3.904], [7.557, 8.002, 5.232], [7.136, 0.373, 1.143], [2.595, 5.949, 9.073], [3.435, 0.675, 7.184], [0.191, 6.911, 9.498], [1.981, 3.491, 8.627], [2.542, 7.858, 7.02], [3.123, 7.689, 0.278], [7.893, 10.43, 6.649], [7.489, 8.226, 2.406], [4.842, 7.965, 2.201], [2.661, 9.509, 4.952], [4.193, 11.062, 0.971], [5.458, 9.519, 6.927], [0.886, 0.164, 3.915], [1.755, 2.401, 5.895], [10.49, 7.671, 1.484], [0.619, 6.522, 4.697], [9.341, 9.944, 9.701], [4.733, 3.927, 9.425]], "Si": [[2.429, 10.612, 3.754], [3.656, 6.992, 1.636], [6.344, 10.856, 7.041], [6.927, 7.847, 10.186], [3.538, 1.478, 0.607]], "Sn": [[3.539, 4.618, 7.939], [9.072, 3.184, 10.625], [10.68, 0.402, 10.495], [8.601, 6.835, 1.67], [6.107, 7.688, 3.811]]}}, "run_times": ["r²SCAN response to a field in our DFT code, 3 runs (97 to 100 atoms): 27 to 30 s each on one H100."]}